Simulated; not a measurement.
{"fragment": "SiH2F2", "formula": "SiH2F2", "face": "CoSi₂(111)", "about": "Part of a network of reactions for the thermal atomic layer deposition of CoSi2 on itself. The slab was cut from the crystal at rev-vdW-DF2's lattice (a = 5.349 Å), and is 10.7 Å thick, with its lowest 50% of atoms held and Si outermost. In rev-vdW-DF2 it had the lowest surface energy of 18 endings of 9 low-index faces that aren't polar, each in its smallest cell, at chemical potentials midway between those of the film's equilibria with its two neighbouring solids. In rev-vdW-DF2's tests of this slab with Cl, CO and an adatom, a finer k-mesh than the energies' moved an energy of adsorption by up to 0.02 eV (1.6%), a wider cell (where the site was the same) by 0.01 eV (1.2%), and more held layers by 0.09 eV (7.5%), where the percentages are of those energies' mean size.", "method": "Plane-wave PAW DFT. rev-vdW-DF2 made the structures and vibrations, from starts that learned potentials proposed, and r²SCAN+rVV10, optB88-vdW and RPBE are single points on those structures. optB88-vdW is close kin to rev-vdW-DF2, so their agreement shows little, and RPBE has no dispersion, so it binds large fragments too weakly. A star marks what is adsorbed. Each fragment is alone in its cell on a clean face, where a film that grows is crowded and rough. Energies are electronic, with no zero-point energy unless they say so. The slab is Co36Si72, with its lowest 54 atoms held, in a cell of 1.12 nm² by 30 Å, with a dipole correction. Its k-mesh is 2×2 shifted for structures and 3×3 shifted for energies, which are extrapolated from a Gaussian smearing of 0.2 eV. Each energy had a search for lower electronic states. rev-vdW-DF2's also tested for a magnet, and the other methods have spin only where it found one. Free molecules and solids were relaxed in rev-vdW-DF2 too, in cells and meshes of their own, and each method has one cutoff for them and the slab. Atoms count as bonded within 1.22 times the sum of their covalent radii plus 0.1 Å, and hollows of different stacking aren't told apart. Wavenumbers are with the slab held still, so by the reduced mass the stretch of a bond to one of its atoms is too low, by up to about half where that atom is much the lighter.", "search": "The learned potential PET-MAD relaxed 48 starts, which were made by bringing the free molecule down onto the face, so a form that lies behind a barrier isn't among them. It then tried 32 changes to the lowest. Another learned potential relaxed 96 more starts. DFT relaxed 5 of the proposed structures.", "known_errors": ["Against 9 binding energies of H, O and small molecules on Ru, Rh and Ir, derived from measurements, the mean absolute error was 0.33 eV (29% of the mean size) in rev-vdW-DF2, 0.49 (43%) in r²SCAN+rVV10, 0.33 (29%) in optB88-vdW and 0.29 (25%) in RPBE. In rev-vdW-DF2, all of them were too strong. RPBE's error is mostly that of NH₃ and two alkanes, which it binds too weakly or not at all. In rev-vdW-DF2, 7 differences between them of over 0.2 eV (0.61 on average) were 25% off, and 100% had the right sign. So rev-vdW-DF2 missed our pass mark (0.2 eV and 25%, with differences under 50% off and 85% right in sign). Trends between faces are barely tested. No measured case had a halogen, a precursor or a large ligand, or was on Mo or a compound.", "A random 75 early fragments were searched again, about three times as hard and from another seed. In rev-vdW-DF2 that found a state over 0.1 eV lower (3% of a mean formation energy) in 6 of them, by at most 0.8 eV. The larger ones among them had had about 50 to 65 starts on PET-MAD, where later ones have 112."], "adsorption_energy_eV": {"reaction": "SiH2F2(g) → SiH2F2*", "rev-vdW-DF2": -0.22, "r²SCAN+rVV10": -0.24, "optB88-vdW": -0.28, "RPBE": 0.09, "range": "0.37 eV, 178% of their mean size (0.06 eV without RPBE)", "signs": "differ, but only by RPBE's"}, "formation_energy_eV": {"reaction": "2 HF(g) + SiH4(g) → SiH2F2* + 2 H2(g)", "rev-vdW-DF2": -2.69, "r²SCAN+rVV10": -2.84, "optB88-vdW": -2.87, "RPBE": -2.13, "range": "0.74 eV, 28% of their mean size (0.18 eV without RPBE)", "signs": "agree"}, "desorption": {"about": "Whole, by detailed balance with an ideal gas, assuming that every collision sticks with no barrier, on 15 sites a nm². It may react sooner. The adsorbate's atoms vibrate harmonically on a rigid slab, with imaginary modes and those under 50 cm⁻¹ raised to that, which understates the entropy of what is loosely bound.", "°C": [200, 300, 400], "rev-vdW-DF2_zero_point_change_on_adsorbing_eV": 0.02, "free_energy_of_adsorption_at_10_Pa_eV": {"rev-vdW-DF2": [0.87, 1.08, 1.29], "r²SCAN+rVV10": [0.85, 1.06, 1.27], "optB88-vdW": [0.81, 1.02, 1.23]}, "log10_rate_constant_per_s": {"rev-vdW-DF2": [13.2, 13.4, 13.6], "r²SCAN+rVV10": [13.0, 13.3, 13.4], "optB88-vdW": [12.6, 12.9, 13.1], "range": [0.6, 0.5, 0.5]}, "unbound_at_this_structure_or_too_weakly_bound_for_a_rate_in": ["RPBE"]}, "in_rev-vdW-DF2": {"bonded": "no bond to the slab", "bonds_to_the_slab_Å": "none, and the nearest contact is 3.48 Å", "own_bonds_Å": {"F1–Si2": 1.6, "Si2–H3": 1.48, "Si2–H4": 1.48, "Si2–F5": 1.6}, "bader_charge_e": -0.05, "bader_charges_e": {"F1": -0.85, "Si2": 2.99, "H3": -0.66, "H4": -0.66, "F5": -0.86}, "work_function_eV": {"clean": 5.15, "with_it": 5.47}, "largest_move_of_a_slab_atom_Å": 0.01, "wavenumbers_cm-1": "14 18 27 44 54 88 307 683 718 819 853 925 935 2201 2214", "structure_Å": "F1 0.00 0.00 5.01; Si2 -0.08 0.03 3.41; H3 -0.17 -1.36 2.92; H4 1.07 0.81 2.90; F5 -1.44 0.80 3.02"}, "run_times": ["a search for a fragment's poses with the learned potential PET-MAD (113 atoms): 422 s on 16 vCPUs (AMD EPYC).", "relaxations with a learned potential, and not DFT (113 atoms): 17 s on one shared H100.", "rev-vdW-DF2 relaxation of a slab, 6 runs (108 to 113 atoms): 32 to 344 s each on 16 vCPUs (AMD EPYC, Intel Xeon).", "rev-vdW-DF2 single point on a slab, with a search for lower electronic states, 3 runs (108 to 113 atoms): 27 to 418 s each on 16 vCPUs (AMD EPYC).", "r²SCAN+rVV10 single point on a slab, with a search for lower electronic states, 2 runs (108 to 113 atoms): 159 to 578 s each on 16 vCPUs (AMD EPYC, Intel Xeon).", "optB88-vdW single point on a slab, with a search for lower electronic states, 2 runs (108 to 113 atoms): 43 to 54 s each on 16 vCPUs (AMD EPYC).", "RPBE single point on a slab, with a search for lower electronic states, 2 runs (108 to 113 atoms): 38 to 42 s each on 16 vCPUs (AMD EPYC).", "rev-vdW-DF2 force constants of an adsorbate by finite differences in the DFT code (113 atoms): 419 s on 16 vCPUs (AMD EPYC)."]}